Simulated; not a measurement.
{"material": "amorphous Ge₅Te₅₅Se₄₀", "nominal_atomic_percent": {"Ge": 5.0, "Se": 40.0, "Te": 55.0}, "how_its_cells_were_made": "A learned potential (a NEP) cooled 6 melts of about 100 atoms (starting temperature 1200 K) at 0.7 K/ps, under 0.3 GPa, and another, PET-MAD, annealed them. VASP, in r²SCAN+rVV10 without spin, then relaxed each glass's atoms and volume at 0 K. The melts were cooled under a load, which was chosen to bring six trial glasses near their measured densities. So fast a quench leaves more disorder than a real glass has, and the composition may really crystallise or unmix.", "cell": "Number 4 of 4. One cell's values scatter about the glass's.", "atoms_in_the_cell": {"Ge": 5, "Se": 40, "Te": 55}, "structure": {"method": "A learned potential's quench, last relaxed in r²SCAN+rVV10 by our DFT code.", "cubic_cell_side_angstrom": 14.917, "positions_angstrom": {"Ge": [[14.16, 3.35, 8.93], [11.79, 4.34, 10.73], [0.94, 6.52, 8.59], [12.42, 8.86, 4.73], [3.96, 6.96, 9.28]], "Se": [[5.16, 8.6, 10.45], [11.0, 14.49, 10.12], [11.45, 12.79, 8.57], [13.39, 1.08, 1.75], [1.32, 14.14, 0.32], [5.19, 4.99, 8.65], [10.72, 2.62, 11.92], [11.07, 6.6, 10.83], [3.34, 11.03, 13.88], [2.68, 7.59, 7.35], [8.47, 8.94, 10.61], [7.52, 1.75, 1.69], [7.62, 9.5, 7.58], [0.78, 3.87, 0.34], [13.79, 13.05, 4.11], [11.85, 3.67, 8.43], [2.26, 13.66, 2.53], [12.5, 10.07, 2.64], [11.45, 6.42, 1.24], [0.69, 1.2, 5.65], [12.49, 10.38, 6.6], [8.55, 11.1, 11.51], [2.7, 3.17, 9.94], [1.49, 14.14, 11.79], [5.6, 3.31, 3.78], [11.07, 11.38, 14.2], [2.13, 6.29, 10.67], [0.69, 4.44, 7.41], [14.16, 4.31, 11.12], [8.94, 11.62, 2.33], [10.18, 8.06, 4.94], [2.14, 4.73, 3.96], [13.93, 7.73, 9.03], [3.99, 4.23, 5.28], [14.19, 7.34, 4.78], [9.61, 2.93, 4.83], [6.32, 7.19, 3.31], [14.56, 1.0, 8.98], [2.8, 11.76, 5.15], [6.5, 14.66, 2.48]], "Te": [[6.7, 12.97, 0.41], [14.51, 0.84, 11.58], [9.38, 4.27, 14.22], [14.74, 6.79, 13.63], [9.7, 13.79, 4.49], [1.19, 9.51, 1.73], [14.73, 9.99, 7.79], [6.49, 5.92, 6.65], [6.25, 11.07, 12.83], [9.23, 7.43, 12.63], [2.53, 10.93, 9.64], [0.98, 9.49, 4.62], [7.04, 2.21, 9.9], [11.9, 4.35, 4.9], [6.88, 3.53, 13.39], [3.58, 2.27, 12.28], [5.1, 13.72, 11.5], [10.49, 14.84, 14.15], [10.53, 7.64, 7.5], [6.9, 10.93, 4.11], [11.69, 10.73, 10.37], [1.56, 12.57, 7.2], [11.8, 9.26, 12.99], [13.27, 0.14, 5.49], [7.32, 8.98, 14.61], [5.15, 7.28, 14.27], [5.38, 10.37, 6.65], [12.46, 13.69, 1.88], [12.34, 1.94, 14.17], [8.23, 12.96, 8.08], [4.79, 14.64, 14.1], [5.73, 1.54, 7.59], [8.94, 5.84, 1.65], [11.88, 13.06, 12.24], [0.28, 12.14, 10.62], [9.04, 5.34, 7.5], [12.62, 4.39, 2.34], [3.09, 1.09, 8.57], [14.4, 12.5, 0.09], [2.79, 9.22, 12.18], [5.71, 5.15, 1.91], [3.97, 8.01, 4.03], [14.85, 9.43, 12.82], [3.09, 4.14, 14.17], [6.07, 5.86, 12.04], [9.2, 0.47, 6.73], [10.16, 9.39, 1.89], [9.05, 11.28, 5.9], [1.04, 6.5, 1.22], [5.49, 13.14, 7.4], [9.92, 1.8, 2.51], [3.62, 0.86, 2.79], [1.08, 2.41, 3.37], [7.69, 14.62, 10.9], [3.96, 9.59, 1.62]]}}, "density": {"method": "The volume that VASP's r²SCAN+rVV10 gave after the learned potential's quench.", "known_error": "It was about 4% under the measured density in 32 chalcogenide glasses and films.", "g_per_cm3": 5.27}, "thermal_conductivity": {"method": "Calculated by the harmonic theory of Allen and Feldman, in r²SCAN+rVV10 without spin, by our plane-wave PAW DFT code. That relaxed the cell's atoms again at its volume, to 0.003 eV/Å, and found its force constants by perturbation theory, at 300 eV and Γ. They were interpolated to 4×4×4 wavevectors. The long-ranged forces of the Born charges are left out in this cell, and the levels there are smeared by 0.05 eV. A mode's diffusivity sums its couplings to the others by the heat flux, and we gave that sum's delta function a Gaussian's standard deviation of 0.29 meV, which is four spacings of the lower half of the modes. The modes have Bose–Einstein statistics, and the structure is frozen at every temperature. Anharmonicity, the long free paths of sound waves, any electrons' heat and a film's interfaces are left out.", "known_error": "It usually reads low, and it failed its check on changes. For about 35 chalcogenide glasses and films at room temperature, it gave a median of about 0.75 of the measured value, and 0.6 to 1.15 for eight in ten. Most bulk selenides read about 0.7, as did Ge₂Sb₂Te₅, the best-measured film, while one laboratory's films and two Te-rich glasses mostly read high. It followed the changes among bulk Ge–Ga–Se glasses, but among like tellurides it did worse than assuming none. Other temperatures are unchecked, and many such glasses soften or crystallise below 600 K.", "at_300_k_w_per_m_k": 0.133, "along_x_y_and_z_at_300_k_w_per_m_k": [0.14, 0.131, 0.129], "by_temperature_w_per_m_k": {"100 K": 0.126, "150 K": 0.13, "200 K": 0.132, "250 K": 0.133, "300 K": 0.133, "400 K": 0.134, "500 K": 0.134, "600 K": 0.134}, "notes_on_the_results": {"cautions": ["Its response to a field was very uneven, or off by over 10% by the program's estimate, so it was run again without the field."]}}, "notes_on_the_results": {"remarks": ["2 melts gave no relaxation. The relaxation stalled."]}, "run_times": ["r²SCAN+rVV10 relaxation, perturbation theory with a field and Allen–Feldman sums in our DFT code (100 atoms): 2,808 s on 16 vCPUs (AMD EPYC).", "r²SCAN+rVV10 relaxation, perturbation theory and Allen–Feldman sums in our DFT code (100 atoms): 3,002 s on 16 vCPUs (AMD EPYC)."]}